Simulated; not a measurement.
{"defect": "Zn in place of Hf", "place": "4.7 Å into the amorphous HfO₂ from interface 1, amorphous InGaZn₄O₇ under amorphous HfO₂", "stack": "amorphous HfO₂ on amorphous InGaZn₄O₇", "series": ["Zn on the Hf site of amorphous HfO₂ in a stack of amorphous HfO₂ on amorphous InGaZn₄O₇, by its depth at interface 1, amorphous InGaZn₄O₇ under amorphous HfO₂"], "model": "The clean cell has 263 atoms and is 11.0 × 11.0 Å in the plane. It repeats 14 Å of amorphous InGaZn₄O₇ and 12 Å of amorphous HfO₂, with no vacuum. The periodic stack has 14 Å of amorphous InGaZn₄O₇ and 12 Å of amorphous HfO₂, with two abrupt interfaces and no hydrogen. Both glasses were melted and quenched together, with walls to keep their cations from mixing, on the learned potential NEP89, and then annealed on the learned potential PET-MAD, while a restraint kept the layers from polarising along the normal. This one was chosen from 10 that r²SCAN relaxed, by their energies, gaps, built-in fields and odd coordinations. r²SCAN aged it by keeping whichever of 560 local disturbances lowered it, and relaxed its atoms and its period at a fixed area. It is one model of many possible local structures.", "method": "Plane-wave PAW DFT in our DFT code, with waves that fade out about a cutoff of 510 eV and end at 561, the one k-point (¼, ¼, ¼) and 0.01 eV of Gaussian smearing. The meta-GGA r²SCAN and the screened hybrid HSE06 each relaxed all the atoms, at a fixed lattice. The learned potential PET-MAD, which knows no charge, relaxed 54 starts near this site and proposed 19 forms. Rough neutral single points, and then the relaxed states' orbitals, suggested which charges could be stable with the Fermi level between about -0.1 and 4.1 eV on HSE06's scale below. No charge past ±4 was tried, nor past ±2 in a cell that differs from the clean one only by an O atom or an added H. r²SCAN relaxed the likeliest forms, and some that were built by rule, with the charge +4, +3, +2, 0, −1 or −2. In each charge that it held, it also relaxed any new form among the lowest two that another learned potential found from those forms and 32 or more distortions. That search had two rounds, whose starts and forms are counted together, repeats included. The second had more and other distortions, and handed up to twice as many forms to r²SCAN. HSE06 relaxed the lowest of them and further starts, with the charge 0, −1 or −2. Each charge's lowest state was then solved again, in every functional, with a free spin and a search for lower electronic states. A charge counts only if it stays at the defect. Its periodic images are removed by this study's own solution of Komsa and Pasquarello's model, with a Gaussian charge and a fitted dipole between layers of calculated permittivity, lined up at the far atoms. As a check, HSE06 relaxed each state again in a cell of twice the area, without that search. A layer's band edges are calculated apart, in the same functional on a k-mesh, and lined up by the potential at its inner atoms. They are the bulk material's, and lack a thin layer's confinement, though a monolayer's are those of the lone sheet. A crystal's have r²SCAN's shift from spin–orbit coupling, which nothing else has, and a glass's lie in the tails of its bands. No energy has vibrations or temperature.", "known_errors": "Against 10 measured levels of dangling bonds at Si and SiC under SiO₂, HSE06 was 0.58 eV off on average (28% of the gap). That failed our check, as it did no better between like cases than predicting no change. On Si its +1/0 levels were on average 0.31 eV too low (28%), and its 0/−1 levels 0.13 eV too high (12%). On SiC those of a C adatom over a second-layer C, which may not be the measured centre, were 2.01 eV too high (62%). Against 46 measured levels of main-group defects in bulk crystals, placed in the middle of such stacks' channels, HSE06 gave a value for 43, and was 0.13 eV off on average (7% of the gap). That missed our marks, but beat predicting no change between like cases. Against 24 measured levels of transition metals placed likewise, HSE06 was 0.18 eV off on average (13% of the gap). That passed our check. Against 9 measured levels in insulators, which are less surely assigned, HSE06 gave a value for 7, and was 0.54 eV off on average (8% of the insulator's calculated gap), mostly too low. That missed our marks, but beat predicting no change between like cases. Against 36 measured valence offsets at insulators, HSE06 was 0.73 eV off on average (36% of their size), mostly too low. That missed our marks, but beat predicting no change between like cases. HSE06's isotropic hyperfine couplings were a median of 22% from 9 measured ones. That missed our marks, but beat predicting no change between like cases. A 4×4 k-mesh moved r²SCAN's formation energies of seven defects by up to 0.03 eV (about 1%) in a stack on Si that is 12 Å wide, and a Si vacancy's by 0.18 eV (about 5%) in one of 11 Å. The search for forms had one round unless the method says two, and it can miss a lower one, above all in a glass. After one round, a harder search put some charge over 0.1 eV lower in r²SCAN in 18 of 70 random defects, by 0.55 eV on average (19% of those formation energies) and up to 1.3. After two, a third round did so in 8 of 50 others, by 0.47 eV on average (23% of those formation energies) and up to 1.0. A state with fewer than two unpaired electrons had our DFT code's light search for lower electronic states, and its standard one lowered none of 180 such states. In 139 defects, VASP's r²SCAN levels on the same structures differed by 0.02 eV on average (0.8% of the first layer's HSE06 gap).", "notes": ["In HSE06's charge 0 the stack's own anions have bonded to each other (O75–O227), which takes two holes. A level that makes such a bond may be the stack's own, and the search reaches it beside only some defects.", "The defect may have further levels in its own layer's wider gap, since a charge whose orbital lies in the bands of amorphous InGaZn₄O₇ can't be kept on it here.", "In charge −2 it lies 6.0 Å into the amorphous HfO₂ from interface 1, amorphous InGaZn₄O₇ under amorphous HfO₂.", "In HSE06 the valence band of amorphous HfO₂ reaches into the gap of amorphous InGaZn₄O₇, to 0.16 eV, so a level or a Fermi level under that lies in that band."], "conventions": "Edges, levels and orbitals count from each functional's own valence edge of amorphous InGaZn₄O₇, where that layer comes nearest to the defect. A formation energy has the Fermi level there, and exchanges atoms with hcp Zn and hcp Hf. A solid element has its r²SCAN structure, a dense k-mesh, and no spin unless it's Cr, Mn, Fe, Co or Ni. A hybrid's energy for a metal is a doubtful zero, as the program often warned there of an unstable state, and its search lowered Co and Ni by 0.1 to 0.3 eV an atom. Atoms keep their numbers in the clean stack. The near atoms' places count from the defect's centre, with z across the layers. Each is at its periodic image nearest that, so a bond may cross the cell's edge. An IAO charge is an atom's charge in our DFT code's intrinsic atomic orbitals. A distortion includes any shift of whole layers against each other, which so small a cell can exaggerate.", "the_site_in_the_clean_stack_in_HSE06": {"atoms": [{"atom": "Hf159", "bonds_angstrom": ["O 2.082", "O 2.122", "O 2.154", "O 2.162", "O 2.164", "O 2.252", "O 2.290"], "iao_charge": 1.54}]}, "band_edges_eV": {"HSE06": {"amorphous InGaZn₄O₇": {"valence": 0.0, "conduction": 2.47}, "amorphous HfO₂": {"valence": 0.16, "conduction": 5.71}}, "HISS": {"amorphous InGaZn₄O₇": {"valence": 0.0, "conduction": 3.4}, "amorphous HfO₂": {"valence": 0.19, "conduction": 6.55}}, "TASK": {"amorphous InGaZn₄O₇": {"valence": 0.0, "conduction": 2.25}, "amorphous HfO₂": {"valence": -0.01, "conduction": 5.3}}, "r²SCAN": {"amorphous InGaZn₄O₇": {"valence": 0.0, "conduction": 1.32}, "amorphous HfO₂": {"valence": 0.04, "conduction": 4.48}}}, "lowest held charges as the Fermi level rises through the gap of amorphous InGaZn₄O₇": {"HSE06": ["0", "−2"], "HISS": ["0", "−2"], "TASK": ["0", "−2"], "r²SCAN": ["0", "−2"]}, "charge_transition_levels": [{"charges": "0/−2", "eV": {"HSE06": 1.67, "HISS": 2.19, "TASK": 0.64, "r²SCAN": 0.72}, "against amorphous InGaZn₄O₇": {"in the gap": ["HSE06", "HISS", "TASK", "r²SCAN"]}, "in_HSE06": {"both_charges_can_be_the_lowest": true, "mass_weighted_distortion_angstrom_root_u": 17.9, "note": "The two charges differ in their bonds, so the distortion and any relaxation energy include that rebonding, which may have a barrier.", "from the edges of amorphous InGaZn₄O₇, eV": {"over_valence": 1.67, "under_conduction": 0.8}, "from the edges of amorphous HfO₂, eV": {"over_valence": 1.51, "under_conduction": 4.04}, "eV in a cell of twice the area": 1.68}}], "charge_states": [{"charge": "0", "formation_energy_eV": {"HSE06": 8.56, "HISS": 9.1, "r²SCAN": 8.79}, "in_HSE06": {"net_spin_moment_mu_B": 0, "atoms": [{"atom": "Zn264", "bonds_angstrom": {"O251": 1.977, "O80": 2.007, "O196": 2.013, "O82": 2.21}, "bond_angles_degrees": [88.3, 89.3, 104.8, 113.3, 126.6, 128.3], "iao_charge": 1.5}, {"atom": "Zn24", "bonds_angstrom": {"O129": 1.964, "O84": 1.968, "O236": 2.028, "O78": 2.141}, "bond_angles_degrees": [86.6, 87.9, 96.7, 99.0, 112.7, 150.2], "iao_charge": 1.5, "iao_charge_in_the_clean_stack": 1.5}, {"atom": "O68", "bonds_angstrom": {"Zn36": 1.933, "Zn29": 1.942, "In20": 2.07}, "bond_angles_degrees": [94.8, 96.0, 126.0], "iao_charge": -1.18, "iao_charge_in_the_clean_stack": -1.2}, {"atom": "Zn29", "bonds_angstrom": {"O191": 1.869, "O68": 1.942, "O116": 2.06, "O122": 2.137}, "bond_angles_degrees": [85.5, 95.7, 110.0, 112.1, 112.3, 138.2], "iao_charge": 1.49, "iao_charge_in_the_clean_stack": 1.49}, {"atom": "O243", "bonds_angstrom": {"Hf175": 1.987, "Hf174": 2.112, "Hf150": 2.329}, "bond_angles_degrees": [99.4, 101.0, 136.0], "iao_charge": -0.85, "iao_charge_in_the_clean_stack": -0.95}, {"atom": "Zn36", "bonds_angstrom": {"O68": 1.933, "O220": 2.011, "O190": 2.061, "O97": 2.102}, "bond_angles_degrees": [80.1, 86.3, 103.5, 104.2, 134.1, 159.6], "iao_charge": 1.49, "iao_charge_in_the_clean_stack": 1.49}, {"atom": "Zn54", "bonds_angstrom": {"O260": 1.97, "O69": 1.99, "O99": 2.003, "O255": 2.046}, "bond_angles_degrees": [79.9, 84.0, 86.4, 87.9, 113.6, 158.0], "iao_charge": 1.53, "iao_charge_in_the_clean_stack": 1.54}, {"atom": "O206", "bonds_angstrom": {"Hf160": 1.997, "Hf177": 2.016, "Hf144": 2.667}, "bond_angles_degrees": [110.3, 118.0, 131.6], "iao_charge": -0.81, "iao_charge_in_the_clean_stack": -0.89}], "new_bonds_angstrom": {"Zn24–O78": 2.14, "Zn64–O97": 2.28, "O75–O227": 1.45, "O80–Hf167": 2.27, "O80–Zn264": 2.01, "O82–Hf176": 2.65, "O82–Zn264": 2.21, "Hf150–O243": 2.33, "O196–Zn264": 2.01, "O251–Zn264": 1.98}, "broken_bonds_angstrom": {"Zn24–O68": 2.83, "Zn29–O243": 2.53, "Zn36–O243": 2.44, "Zn54–O206": 2.79, "Hf150–O196": 3.14, "Hf160–O227": 3.4, "Hf182–O192": 2.86}, "largest_move_of_a_host_atom_angstrom": {"within 5 Å": 0.99, "beyond": 0.61}, "included_correction_for_periodic_images_eV": -0.01, "near_atoms_angstrom": {"Zn264": [0.0, 0.0, 0.0], "O251": [-1.72, 0.97, 0.13], "O80": [1.04, 0.46, -1.65], "O196": [0.36, -1.96, 0.31], "O82": [0.96, 1.7, 1.04], "O75": [2.0, -0.84, 2.2], "O200": [-2.18, -1.34, 1.77], "Hf181": [-0.86, 2.74, 1.23], "Hf150": [1.58, -1.37, -2.52], "O195": [-0.13, -2.45, -2.24], "O247": [-0.53, 0.07, 3.28], "O239": [2.84, -1.62, -0.85], "Hf172": [-3.39, -0.79, 0.16], "Hf176": [2.6, 2.12, -1.0], "Hf163": [2.24, -2.66, 0.8], "Hf158": [-0.98, -3.42, -0.46], "O192": [-1.28, 1.82, -2.91], "Hf144": [-2.61, -0.08, 3.26], "O191": [1.46, -0.12, -4.07], "O236": [-1.96, -1.62, -4.42], "Hf175": [-0.73, -3.19, -4.09], "O243": [1.17, -2.69, -4.4], "O69": [-2.87, -1.91, 4.19], "O129": [-0.48, 1.22, -5.3], "Zn24": [-1.58, -0.29, -5.9], "Zn29": [1.68, -0.69, -5.84], "Hf177": [4.55, -1.89, 3.8], "O78": [-3.29, 0.78, -5.22], "O206": [-5.14, -0.37, 4.04], "Hf174": [3.01, -3.72, -4.51], "O116": [3.27, -1.98, -6.04], "O99": [-1.92, -1.87, 6.69], "Zn54": [-3.78, -1.89, 5.96], "O220": [-0.77, -3.99, -6.09], "Hf160": [5.26, 1.23, 5.07], "O68": [0.61, -1.48, -7.26], "O122": [1.84, 1.01, -7.14], "Zn36": [1.0, -3.3, -6.75], "O190": [1.84, -4.89, -5.74], "O84": [-2.41, -1.32, -7.36], "O255": [-3.41, -3.9, 6.03], "O260": [5.3, -2.32, 5.85], "In20": [1.5, -0.43, -8.81], "O97": [2.37, -3.96, -8.2]}}, "change of HSE06's formation energy in a cell of twice the area, eV": -0.05, "higher_forms_without_the_electronic_search": {"HSE06": [{"eV_higher": 0.09, "net_spin_moment_mu_B": 0, "new_bonds_angstrom": {"Zn24–O78": 2.17, "O75–O80": 1.44, "O75–Hf176": 2.22, "O75–Zn264": 2.21, "O80–Hf167": 2.27, "O82–Hf152": 2.32, "O114–Hf177": 2.13, "O135–Hf160": 2.47, "O136–Hf164": 2.81, "Hf150–O243": 2.32, "Hf163–O227": 2.28, "Hf171–O227": 2.09, "Hf179–O198": 2.74, "O196–Zn264": 2.01, "O200–Zn264": 2.13, "O227–Zn264": 2.19}, "broken_bonds_angstrom": {"Zn24–O68": 2.75, "Zn29–O243": 2.47, "Zn36–O243": 2.43, "O72–Hf178": 2.95, "O75–Hf163": 3.87, "O75–Hf165": 3.19, "O75–Hf171": 4.94, "O114–Hf166": 3.93, "O135–Hf146": 3.24, "O135–Hf164": 3.9, "Hf147–O229": 2.94, "Hf150–O196": 3.04, "Hf150–O234": 3.14, "Hf160–O227": 5.06, "Hf177–O227": 3.44}}], "r²SCAN": [{"eV_higher": 0.11, "net_spin_moment_mu_B": 0, "new_bonds_angstrom": {"O75–O80": 1.48, "O75–Hf176": 2.23, "O75–Zn264": 2.21, "O80–Hf167": 2.3, "O82–Hf152": 2.3, "O114–Hf177": 2.14, "O135–Hf160": 2.49, "O136–Hf164": 2.8, "Hf150–O243": 2.42, "Hf163–O227": 2.28, "Hf171–O202": 2.73, "Hf171–O227": 2.1, "Hf179–O198": 2.71, "O196–Zn264": 2.02, "O200–Zn264": 2.1, "O227–Zn264": 2.17}, "broken_bonds_angstrom": {"Zn29–O243": 2.45, "O72–Hf178": 2.92, "O75–Hf163": 3.9, "O75–Hf165": 3.14, "O75–Hf171": 4.93, "O114–Hf166": 3.93, "O135–Hf146": 3.22, "O135–Hf164": 3.89, "Hf147–O229": 2.94, "Hf150–O196": 2.96, "Hf150–O234": 3.13, "Hf160–O227": 5.05, "Hf177–O227": 3.44}}, {"eV_higher": 1.04, "net_spin_moment_mu_B": 0, "new_bonds_angstrom": {"Zn24–O78": 2.17, "Zn64–O97": 2.27, "O75–O82": 1.49, "O75–Hf176": 2.37, "O75–Zn264": 2.09, "O80–Hf167": 2.12, "O80–Zn264": 1.96, "Hf150–O243": 2.22, "Hf171–O227": 2.09, "O196–Zn264": 1.99, "O251–Zn264": 1.96}, "broken_bonds_angstrom": {"Zn24–O68": 2.8, "Zn29–O243": 2.53, "Zn36–O243": 2.4, "Zn54–O206": 2.84, "O75–Hf163": 3.59, "O75–Hf171": 3.96, "O80–Hf176": 3.17, "Hf144–O206": 3.14, "Hf150–O196": 3.19, "Hf150–O234": 3.1, "Hf160–O227": 3.77}}, {"eV_higher": 1.19, "net_spin_moment_mu_B": 0, "new_bonds_angstrom": {"O75–O82": 1.49, "O75–Hf181": 2.16, "O80–Hf167": 2.15, "O80–Zn264": 1.94, "O82–Hf176": 2.25, "Hf150–O243": 2.24, "Hf171–O227": 2.09, "O196–Zn264": 2.01, "O251–Zn264": 1.94}, "broken_bonds_angstrom": {"Zn24–O68": 2.73, "Zn29–O243": 2.54, "Zn36–O243": 2.42, "Zn54–O206": 2.79, "O75–Hf163": 4.55, "O75–Hf171": 3.66, "O80–Hf176": 3.01, "O82–Hf165": 3.03, "O119–Hf171": 3.03, "Hf144–O206": 2.87, "Hf150–O196": 3.17, "Hf150–O234": 3.11, "Hf160–O227": 3.94}}]}}, {"charge": "−2", "formation_energy_eV": {"HSE06": 11.9, "HISS": 13.48, "r²SCAN": 10.22}, "in_HSE06": {"net_spin_moment_mu_B": 0, "atoms": [{"atom": "Zn264", "bonds_angstrom": {"O75": 2.071, "O200": 2.088, "O196": 2.15, "O82": 2.167, "O247": 2.214}, "iao_charge": 1.53}, {"atom": "Zn24", "bonds_angstrom": {"O129": 1.961, "O84": 1.983, "O236": 2.023, "O78": 2.167}, "bond_angles_degrees": [85.5, 86.4, 94.1, 97.9, 113.2, 152.6], "iao_charge": 1.49, "iao_charge_in_the_clean_stack": 1.5}, {"atom": "O68", "bonds_angstrom": {"Zn29": 1.974, "Zn36": 1.976, "In20": 2.056}, "bond_angles_degrees": [91.1, 100.7, 123.9], "iao_charge": -1.18, "iao_charge_in_the_clean_stack": -1.2}, {"atom": "O119", "bonds_angstrom": {"Hf165": 2.041, "Hf152": 2.06, "Hf180": 2.097}, "bond_angles_degrees": [97.5, 123.5, 139.0], "iao_charge": -0.76, "iao_charge_in_the_clean_stack": -0.77}, {"atom": "Hf171", "bonds_angstrom": {"O94": 1.911, "O75": 2.01, "O247": 2.085, "O88": 2.091, "O248": 2.122, "O202": 2.783}, "iao_charge": 1.49, "iao_charge_in_the_clean_stack": 1.5}], "new_bonds_angstrom": {"Zn24–O78": 2.17, "O75–Zn264": 2.07, "O80–Hf167": 2.2, "O82–Zn264": 2.17, "Hf171–O202": 2.78, "O196–Zn264": 2.15, "O200–Zn264": 2.09, "O247–Zn264": 2.21}, "broken_bonds_angstrom": {"Zn24–O68": 2.68, "O119–Hf171": 3.01}, "largest_move_of_a_host_atom_angstrom": {"within 5 Å": 0.85, "beyond": 0.3}, "included_correction_for_periodic_images_eV": 0.15, "near_atoms_angstrom": {"Zn264": [-0.12, -0.41, 1.29], "O196": [0.46, -2.0, -0.03], "O80": [1.2, 0.68, -1.57], "O251": [-1.92, 1.03, 0.14], "O82": [0.79, 1.54, 1.52], "Hf150": [1.49, -1.25, -2.09], "O200": [-2.01, -1.19, 1.71], "O75": [1.6, -1.06, 2.22], "Hf181": [-0.85, 2.73, 1.24], "Hf172": [-3.27, -0.7, 0.1], "O239": [2.97, -1.46, -0.64], "O247": [-0.58, -0.07, 3.43], "O195": [-0.11, -2.54, -2.4], "Hf163": [2.25, -2.6, 0.93], "Hf176": [2.7, 2.15, -1.03], "Hf158": [-0.95, -3.49, -0.63], "O192": [-1.2, 1.94, -2.87], "Hf165": [2.72, 1.47, 2.53], "Hf171": [0.88, -1.42, 4.07], "Hf152": [-0.38, 1.75, 4.36], "O94": [-0.34, -2.85, 3.75], "O119": [1.66, 1.48, 4.27], "O236": [-2.0, -1.7, -4.51], "O129": [-0.46, 1.15, -5.27], "O248": [2.67, -2.46, 4.52], "O88": [0.58, -0.24, 5.77], "Zn29": [1.57, -0.82, -5.66], "Zn24": [-1.53, -0.35, -5.94], "O78": [-3.26, 0.75, -5.24], "Hf180": [2.0, 1.24, 6.33], "O202": [0.42, -2.99, 6.31], "O68": [0.55, -1.46, -7.23], "Zn36": [0.94, -3.34, -6.76], "O84": [-2.42, -1.36, -7.4], "In20": [1.49, -0.43, -8.74]}}, "change of HSE06's formation energy in a cell of twice the area, eV": -0.04, "higher_forms_without_the_electronic_search": {"r²SCAN": [{"eV_higher": 0.03, "net_spin_moment_mu_B": 0, "new_bonds_angstrom": {"O80–Hf167": 2.33, "O80–Zn264": 2.06, "O82–Zn264": 2.11, "O196–Zn264": 2.08, "O251–Zn264": 1.99}}, {"eV_higher": 0.51, "net_spin_moment_mu_B": 0, "new_bonds_angstrom": {"O80–Hf167": 2.19, "O80–Zn264": 1.93, "O82–Hf176": 2.65, "O82–Zn264": 2.12, "Hf150–O243": 2.31, "Hf171–O194": 2.56, "Hf171–O196": 2.14, "Hf171–O200": 2.12, "Hf171–O205": 2.78, "Hf181–O237": 2.47, "O196–Zn264": 2.14, "O251–Zn264": 1.95}, "broken_bonds_angstrom": {"Zn24–O68": 2.63, "Zn29–O243": 2.52, "O88–Hf171": 3.85, "O119–Hf171": 4.14, "Hf147–O229": 3.11, "Hf150–O196": 3.22, "Hf150–O234": 3.1, "Hf171–O248": 3.85, "Hf181–O251": 2.87}}]}}], "to_add_to_HSE06's_formation_energies_eV": {"with Hf from amorphous HfO₂ that is in equilibrium with the element O": -10.39}, "charges_tried_and_not_held": {"HSE06": {"−1": "the charge or a change of bonds went elsewhere in the stack"}, "r²SCAN": {"+4": "a hole lay in the stack's own filled states, wholly or in part", "+3": "a hole lay in the stack's own filled states, wholly or in part", "+2": "a hole lay in the stack's own filled states, wholly or in part", "−1": "the charge or a change of bonds went elsewhere in the stack"}}, "agreement_of_the_functionals": {"formation_energies_of_one_sign": "2 of 2"}, "run_times": ["r²SCAN relaxation in our DFT code, 15 runs (263 atoms): 108 to 3,658 s each on 16 vCPUs (AMD EPYC, Intel Xeon, Intel Xeon 6975P-C).", "search of the defect's forms with the learned potential PET-MAD, 2 runs (263 atoms): 218 to 444 s each on 16 vCPUs (AMD EPYC, Intel Xeon).", "r²SCAN single point with a search for lower states in our DFT code, 2 runs (263 atoms): 173 to 270 s each on 32 vCPUs (AMD EPYC).", "r²SCAN rough single points on the proposed forms in our DFT code, 6 runs (263 atoms): 56 to 484 s each on 16 vCPUs (AMD EPYC, AMD EPYC 9755, AMD EPYC 9R45, Intel Xeon).", "relaxations with a learned potential, and not DFT, 3 runs (263 atoms): 7 to 22 s each on one shared H100.", "r²SCAN relaxation in our DFT code, 9 runs (263 atoms): 19 to 45 s each on one H100.", "r²SCAN single point with a search for lower states in our DFT code (263 atoms): 18 s on one H100.", "HSE06 relaxation in our DFT code, 2 runs (263 to 526 atoms): 42 to 44 s each on one H200.", "HSE06 single point with a search for lower states in our DFT code (263 atoms): 1,211 s on 32 vCPUs (AMD EPYC).", "HSE06 relaxation in our DFT code, 8 runs (263 to 526 atoms): 26 to 173 s each on one H100.", "HSE06 single point with a search for lower states in our DFT code, 2 runs (263 atoms): 64 to 65 s each on one H100.", "HISS single point with a search for lower states in our DFT code, 2 runs (263 atoms): 83 to 89 s each on one H100.", "HISS single point with a search for lower states in our DFT code (263 atoms): 1,617 s on 32 vCPUs (AMD EPYC).", "TASK single point with a search for lower states in our DFT code, 2 runs (263 atoms): 19 to 22 s each on one H100.", "TASK single point with a search for lower states in our DFT code (263 atoms): 174 s on 32 vCPUs (AMD EPYC)."]}